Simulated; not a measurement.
{"step": "Ru(acac)2(CO)2* → Ru(acac)2(CO)* + CO*", "covered_by": "Zn*, 25 in the cell, or 15.7 a nm²", "abbreviations": {"acac": "acetylacetonate, C5H7O2"}, "face": "Ru(0001)", "about": "Part of a network of reactions for the thermal atomic layer deposition of Ru on itself. The slab was cut from the crystal at rev-vdW-DF2's lattice (a = 2.711, c = 4.276 Å), and is 6.4 Å thick, with its lowest 50% of atoms held. In rev-vdW-DF2's tests of this slab with Cl, CO and an adatom, a finer k-mesh than the energies' moved an energy of adsorption by up to 0.01 eV (0.5%), a wider cell (where the site was the same) by 0.01 eV (0.6%), and more held layers by 0.07 eV (3.3%), where the percentages are of those energies' mean size.", "method": "Plane-wave PAW DFT in our DFT code. rev-vdW-DF2 made the structures and vibrations, from starts that learned potentials proposed, and r²SCAN+rVV10, optB88-vdW and RPBE are single points on those structures. optB88-vdW is close kin to rev-vdW-DF2, so their agreement shows little. RPBE has no dispersion, so it binds large fragments too weakly, to the slab and to each other. A star marks what is adsorbed. Energies are electronic, with no zero-point energy unless they say so. PET-MAD ran with D3 dispersion. The slab is Ru100, with its lowest 50 atoms held, in a cell of 1.59 nm² by 30 Å, with a dipole correction. Its k-mesh is 2×2 shifted for structures and 3×3 shifted for energies, which are extrapolated from a Gaussian smearing of 0.2 eV. Each energy had a search for lower electronic states. rev-vdW-DF2's also tested for a magnet, and the other methods have spin only where it found one. In a bond or a structure the slab's atoms are marked (s) and the layer's (l), and z is from the slab's highest atom under the layer alone. Atoms count as bonded within 1.22 times the sum of their covalent radii plus 0.1 Å, and hollows of different stacking aren't told apart. Wavenumbers are with the slab held still, so by the reduced mass the stretch of a bond to one of its atoms is too low, by up to about half where that atom is much the lighter. The layer is held still too, so the stretch of a heavy atom's bond to one of its light atoms can be several times too low. The layer serves as the surface. Its atoms stay near their places in the lowest arrangement found in which all touch the slab, and none of the slab's moves by over about 1.8 Å. Each energy is taken against that layer alone. Whatever the equation names is added to the whole layer. Whether such a layer would form, or last at a process's temperature, isn't tested here. Each reactant and product is at its lowest found, in a cell of its own with the whole layer. But Ru(acac)2(CO)2* was sought by landing the free molecule, so a lower form may lie behind a barrier. A path may pass through such a form, and the values still count from the given one.", "the_layer_alone_in_rev-vdW-DF2": {"copies_by_their_bonds": {"Zn to 3 Ru": 25}, "contacts_of_bonding_length_between_copies": {"Zn–Zn": 75}}, "search": "The learned potential PET-MAD began 18 scans and 40 guesses with the bonds half made, and refined the lowest. DFT tried 3 of its lowest paths, and a lower one may exist. Moves between sites are taken to be faster than the step.", "known_errors": ["Against 15 barriers of small molecules on Ru, Rh, Ir and NiAl, derived from measurements (three are those of functionals that match molecular beams, one of them RPBE), the mean absolute error was 0.41 eV (46% of the mean size) in rev-vdW-DF2, 0.50 (55%) in r²SCAN+rVV10, 0.35 (39%) in optB88-vdW and 0.16 (18%) in RPBE. On average rev-vdW-DF2 put the 7 from the gas 0.56 eV (77%) too low, the 5 splittings on the surface 0.29 eV (31%) too low and the 3 recombinations 0.28 eV (22%) too high. In rev-vdW-DF2, 29 differences between them of over 0.2 eV (0.87 on average) were 58% off, and 86% had the right sign. So rev-vdW-DF2 missed our pass mark (0.2 eV and 25%, with differences under 50% off and 85% right in sign). RPBE met it. Trends between faces are barely tested. No measured case had a halogen, a precursor or a large ligand, or was on Mo or a silicide.", "In all 26 whole reactions that were checked against tabulated enthalpies (of metal halides, carbonyls and RuO₄), all four methods put the way from the gaseous precursor to the film too far uphill, by a mean 1.6 to 1.9 eV a molecule (47% to 57% of the mean size). Their spread doesn't show this error, and how it's shared among the steps is unknown.", "That check is of clean faces. Among spectators only two values were checked, water's binding among O on Ru and CO's barrier to burning among O on Rh (with 0.44 of a layer, against the measured 0.5), and the mean absolute error was 0.18 eV (20% of the mean size) in rev-vdW-DF2, 0.33 (37%) in r²SCAN+rVV10, 0.18 (21%) in optB88-vdW and 0.27 (30%) in RPBE. These are too few for a pass.", "A lower arrangement may exist. A fragment that is no step's reactant has seldom had such a start.", "Of 161 random states and tops on covered faces, a search twice as long from another seed found one lower by over 0.1 eV for 29 (18%), by 1.12 eV at most, and only a higher one for 25. It found one for 1 of the 2 that had none.", "In 14 random cases with no spin in the narrower cells, VASP's r²SCAN+rVV10 gave the saddles' heights over their two ends within 0.008 eV of this program's on average (1.0% of their mean size), and 0.04 eV at worst."], "outcome": "The top is a saddle that was converged on DFT's forces, with a negative curvature along its mode. DFT relaxations from its two sides gave the structures before and after it. Those could stop at 0.05 eV/Å, so either may be a shelf and no true minimum.", "top_above_the_reactants_eV": {"covered": {"rev-vdW-DF2": 1.75, "r²SCAN+rVV10": 1.48, "optB88-vdW": 1.68, "RPBE": 3.3, "range": "1.82 eV, 89% of their mean size (0.27 eV without RPBE)"}, "clean": {"rev-vdW-DF2": 0.1, "r²SCAN+rVV10": 0.24, "optB88-vdW": 0.02, "RPBE": 0.04}}, "top_above_the_free_molecule_eV": {"covered": {"rev-vdW-DF2": 1.25, "r²SCAN+rVV10": 0.81, "optB88-vdW": 1.0, "RPBE": 3.6, "range": "2.79 eV, 168% of their mean size (0.44 eV without RPBE)", "signs": "agree"}, "clean": {"rev-vdW-DF2": -2.78, "r²SCAN+rVV10": -3.46, "optB88-vdW": -2.74, "RPBE": 0.56}}, "rise_of_the_top_from_the_clean_face_eV": {"rev-vdW-DF2": 4.03, "r²SCAN+rVV10": 4.27, "optB88-vdW": 3.74, "RPBE": 3.03, "range": "1.24 eV, 33% of their mean size (0.53 eV without RPBE)", "signs": "agree"}, "rates": {"about": "By transition-state theory, at kT/h over the highest in free energy of the top and the two sides, with no tunnelling, diffusion or count of equivalent paths. Where two fragments meet, a constant is per site, and is to be multiplied by both coverages. The adsorbate's atoms vibrate harmonically on a rigid slab, with imaginary modes and those under 50 cm⁻¹ raised to that, which understates the entropy of what is loosely bound. They leave out the layer's own vibrations and the entropy of its arrangements. The products apart have no energy here, so no rise to them is counted.", "°C": [200, 300, 400], "forward": {"rev-vdW-DF2_zero_point_change_to_the_top_eV": -0.09, "rev-vdW-DF2_prefactor_over_the_top_at_300_°C_per_s": "9.0e+11", "log10_rate_constant_per_s": {"rev-vdW-DF2": [-5.8, -2.6, -0.4], "r²SCAN+rVV10": [-2.9, -0.3, 1.6], "optB88-vdW": [-5.0, -2.0, 0.1], "RPBE": [-22.3, -16.3, -12.0], "range": [19.4, 16.0, 13.6], "range_without_RPBE": [2.9, 2.3, 2.0]}}, "from_the_gas": {"about": "Of an ideal gas that is trapped at every collision, and then either leaves or takes this step, on 15 sites a nm².", "collisions_per_site_and_s_at_10_Pa": [4300.0, 3900.0, 3600.0], "log10_chance_per_collision": {"rev-vdW-DF2": [-19.6, -17.2, -15.5], "r²SCAN+rVV10": [-15.0, -13.4, -12.3], "optB88-vdW": [-17.0, -15.0, -13.7], "RPBE": [-44.6, -37.9, -33.1], "range": [29.6, 24.5, 20.8], "range_without_RPBE": [4.6, 3.8, 3.2]}}}, "in_rev-vdW-DF2": {"apart": {"Ru(acac)2(CO)2*": "no bond to the slab"}, "along_the_path": {"before": {"eV_against_the_top_on_the_structures_mesh": -1.69, "parting_Ru1–C32_Å": 1.86, "bonded": "no bond to the slab"}, "top": {"eV_against_the_top_on_the_structures_mesh": 0.0, "parting_Ru1–C32_Å": 2.47, "bonded": "Ru to 1 Zn; C to 1 Zn"}, "after": {"eV_against_the_top_on_the_structures_mesh": -1.28, "parting_Ru1–C32_Å": 3.8, "bonded": "Ru to 3 Zn; C to 1 Zn"}}, "at_the_top": {"bonds_to_the_slab_Å": {"Ru1–Zn(l)": [3.01], "C32–Zn(l)": [2.04]}, "own_bonds_Å": {"C2–C6": 1.5, "Ru1–O7": 2.09, "C6–O7": 1.28, "C6–C8": 1.4, "C8–C10": 1.41, "C10–C11": 1.5, "Ru1–O15": 2.1, "C10–O15": 1.28, "C16–C20": 1.51, "Ru1–O21": 2.09, "C20–O21": 1.27, "C20–C22": 1.41, "C22–C24": 1.4, "C24–C25": 1.5, "Ru1–O29": 2.09, "C24–O29": 1.3, "Ru1–C30": 1.84, "C30–O31": 1.16, "Ru1–C32": 2.47, "C32–O33": 1.2}, "bader_charge_e": -0.79, "bader_charges_e": {"Ru1": 1.09, "C2": 0.01, "C6": 0.74, "O7": -1.07, "C8": -0.07, "C10": 0.74, "C11": 0.0, "O15": -1.14, "C16": 0.02, "C20": 0.77, "O21": -1.06, "C22": -0.05, "C24": 0.71, "C25": 0.01, "O29": -1.1, "C30": 0.92, "O31": -1.13, "C32": 0.65, "O33": -1.14}, "work_function_eV": {"the_layer_alone": 4.74, "with_it": 3.92}, "wavenumbers_cm-1": "125i 27 35 41 49 53 60 64 65 76 79 87 90 104 106 146 154 158 168 195 197 211 218 231 243 250 261 268 275 279 306 413 414 426 433 440 508 526 531 541 572 593 609 634 643 660 666 772 778 915 918 931 940 988 998 1005 1006 1007 1011 1012 1013 1184 1201 1247 1254 1333 1338 1342 1345 1374 1382 1405 1407 1412 1416 1418 1426 1434 1439 1504 1511 1516 1538 1603 1951 2906 2932 2934 2953 2959 2995 2996 3016 3036 3041 3045 3052 3099 3111", "structure_Å": "Ru1 0.00 0.00 4.98; C2 -1.46 3.98 6.07; H3 -0.83 4.12 6.96; H4 -0.98 4.53 5.25; H5 -2.46 4.40 6.25; C6 -1.51 2.51 5.72; O7 -0.36 1.98 5.58; C8 -2.76 1.87 5.61; H9 -3.64 2.46 5.87; C10 -2.97 0.51 5.32; C11 -4.31 -0.10 5.61; H12 -5.13 0.63 5.48; H13 -4.49 -0.97 4.97; H14 -4.32 -0.44 6.66; O15 -2.08 -0.29 4.85; C16 -0.85 -1.19 9.08; H17 -1.69 -0.50 9.24; H18 0.02 -0.77 9.61; H19 -1.09 -2.17 9.52; C20 -0.54 -1.29 7.61; O21 -0.50 -0.17 7.00; C22 -0.31 -2.55 7.04; H23 -0.36 -3.40 7.72; C24 -0.06 -2.88 5.70; C25 0.08 -4.34 5.37; H26 -0.74 -4.66 4.71; H27 1.02 -4.51 4.81; H28 0.08 -4.97 6.27; O29 0.05 -2.07 4.70; C30 1.79 -0.11 5.39; O31 2.89 -0.26 5.74; C32 1.03 1.91 3.79; O33 2.00 2.36 4.32; Zn(l) 1.31 -0.06 2.28; Zn(l) -0.09 2.50 2.19"}}, "notes": ["Ru(acac)2(CO)2* is bound differently on the clean face (Ru to 1 Ru; O to 1 Ru (×3); C to 1 Ru (×2); H to 1 Ru; C to 2 Ru), so the two faces' values are of unlike states.", "Ru(acac)2(CO)2* is taken as it lands from the gas, with no full bond from its Ru to the slab. A form with one may be much lower, and may be the one in which it lands on another face.", "In RPBE the reactant lies above the free molecule at this structure, so barriers and rates from that state mean little there."], "run_times": ["a search for a fragment's layers with the learned potential PET-MAD (129 atoms): 1,921 s on 16 vCPUs (Intel Xeon).", "anneals by molecular dynamics, and relaxations with a learned potential, and not DFT (125 atoms): 133 s on one shared H100.", "relaxations with a learned potential, and not DFT (125 atoms): 1 s on one shared H100.", "rev-vdW-DF2 relaxation of a slab in our DFT code, 2 runs (125 atoms): 103 to 199 s each on 16 vCPUs (AMD EPYC, Intel Xeon).", "rev-vdW-DF2 single point on a slab in our DFT code, with a search for lower electronic states, 2 runs (125 atoms): 157 to 946 s each on 16 vCPUs (AMD EPYC, Intel Xeon).", "a search for a fragment's poses with the learned potential PET-MAD (158 atoms): 1,531 s on 16 vCPUs (AMD EPYC).", "a search for a step's saddles with the learned potential PET-MAD (158 atoms): 2,436 s on 16 vCPUs (AMD EPYC).", "rev-vdW-DF2 search for a saddle and its ends in our DFT code, with the learned potential PET-MAD choosing the steps (158 atoms): 10,937 s on 16 vCPUs (Intel Xeon).", "a run of our DFT code that needed more memory, 2 runs (125 to 158 atoms): 326 to 373 s each on 16 vCPUs (Intel Xeon).", "rev-vdW-DF2 single point on a slab in our DFT code, with a search for lower electronic states, 2 runs (125 to 158 atoms): 466 to 697 s each on 32 vCPUs (AMD EPYC).", "r²SCAN+rVV10 single point on a slab in our DFT code, with a search for lower electronic states, 2 runs (125 to 158 atoms): 500 to 1,385 s each on 16 vCPUs (AMD EPYC, Intel Xeon).", "optB88-vdW single point on a slab in our DFT code, with a search for lower electronic states, 2 runs (125 to 158 atoms): 170 to 279 s each on 16 vCPUs (AMD EPYC, Intel Xeon).", "RPBE single point on a slab in our DFT code, with a search for lower electronic states, 2 runs (125 to 158 atoms): 157 to 166 s each on 16 vCPUs (AMD EPYC, Intel Xeon).", "rev-vdW-DF2 force constants of an adsorbate by finite differences in our DFT code, 6 runs (158 atoms): 1,592 to 4,686 s each on 16 vCPUs (AMD EPYC, Intel Xeon)."]}